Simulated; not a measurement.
{"formula": "PuTa3O10", "space_group": "Fddd", "property": "relaxed structure and formation energy", "method": {"name": "r²SCAN", "program": "dft", "known_error": "On compounds of Pa to Cm in our tests, with or without rVV10, it missed over 50 measured formation enthalpies by 0.07 to 0.08 eV per atom and 147 volumes by 2.2% on average."}, "notes": ["A learned potential took the relaxation's first steps, and DFT finished it. No distortion of lower symmetry was looked for, except any that an order of spins or orbitals brings, so the crystal may be unstable against one.", "The values with spin–orbit coupling rest on a further run, with no atom moved and the spins started along c. All the others leave it out. With Pa to Cm we haven't tested the coupling's effect on the formation energy against measurement, and it can differ much between functionals and between programs.", "The hull is built from a list of measured and predicted phases of these elements, in the same method. Most of those were relaxed by a learned potential and then loosely by DFT, which in a few left the potential's cell as it was.", "In our tests the cohesive energies of 22 transition metals missed by 0.4 eV per atom on average, and a compound carries its elements' errors in proportion.", "In our tests the cohesive energies of Th to Cm missed by up to 1 eV per atom.", "The density takes Pu's mass number as 244.", "A label such as Ta1 counts that element's sites, in the structure's order.", "Our list of phases has no other structure of this formula, so none was compared.", "A partly filled 5f shell has several states in r²SCAN, and a calculation can end in one that is up to 0.1 eV per atom above the lowest, with another gap and another ranking of the magnetic orders.", "The moments on plutonium are the spins alone, without the orbital moment, which opposes the spin and is usually as large or larger. The real moments on plutonium, and their order, may be quite different, or they may vanish.", "Plutonium has no stable isotope, so this crystal is radioactive.", "With spin–orbit coupling a gap in r²SCAN is usually too narrow, so it needn't be nearer the real one than the gap without.", "r²SCAN can choose the wrong magnetic order, or give one to a crystal that really has none."], "caution": "Some of these results are doubtful; see the notes after them.", "values": {"formation_energy_eV_per_atom": -3.127, "energy_above_hull_meV_per_atom": 0, "cohesive_energy_eV_per_atom": 7.09, "band_gap_eV": 2.05, "gap_is_direct": true, "least_direct_gap_eV": 2.05, "density_g_per_cm3": 8.25, "volume_Å3_per_atom": 13.61, "magnetic_order": "ferromagnetic", "kind_of_order_is_decided_in_this_method": false, "net_moment_μB_per_formula_unit": 3.0, "formation_energy_with_spin_orbit_eV_per_atom": -3.132, "band_gap_with_spin_orbit_eV": 1.55, "dimensions_of_bonding": 3, "is_polar": false, "nearest_neighbours_Å": {"Pu–O": 1.82, "Ta–O": 1.83}, "neighbours": {"Pu": "8 O (2 at 1.82, 4 at 2.62 and 2 at 2.63 Å, the nearest two 180° apart) [distorted PuO₈ hexagonal bipyramid]", "Ta1": "6 O (4 at 1.96 and 2 at 1.97 Å) [TaO₆ octahedron, angles 84 to 96°]", "Ta2": "6 O (5 at 1.83 to 1.96 and 1 at 2.36 Å) [TaO₆ octahedron, uneven bonds, angles 83 to 97°]", "O1 and O4": "2 Ta at 1.95 to 1.96 Å (143 to 145° apart) and 1 Pu at 2.62 to 2.63 Å", "O2": "1 Pu at 1.82 Å and 1 Ta at 2.36 Å", "O3": "2 Ta at 1.83 and 1.97 Å (180° apart)"}, "shortest_distances_of_other_pairs_Å": {"Pu–Ta": 3.72, "Ta–Ta": 3.72}, "lowest_mixture_of_other_formulas": [{"formula": "PuTa2O7", "space_group": "C2/m", "share_of_atoms": 0.714, "formation_energy_eV_per_atom": -3.242, "structure_is_by_analogy": true}, {"formula": "Ta2O5", "space_group": "C2/c", "share_of_atoms": 0.25, "formation_energy_eV_per_atom": -3.09, "structure_is_by_analogy": true}, {"formula": "O2", "space_group": "C2/m", "share_of_atoms": 0.036, "formation_energy_eV_per_atom": -0.028, "structure_is_from": "the Materials Project"}], "energy_above_that_mixture_meV_per_atom": -38}, "structure": {"origin_choice": 2, "cell": {"a": 7.438, "b": 12.845, "c": 15.95}, "sites": [["Pu", "8a", 0.125, 0.125, 0.125], ["Ta", "8b", 0.125, 0.125, 0.625], ["Ta", "16g", 0.125, 0.125, 0.387], ["O", "16f", 0.125, 0.3298, 0.125], ["O", "16g", 0.125, 0.125, 0.0107], ["O", "16g", 0.125, 0.125, 0.5017], ["O", "32h", 0.0704, 0.2724, 0.8788]], "relaxed_in": "r²SCAN", "before_relaxation": {"source": "a guess, made by putting other elements into another crystal's structure, and relaxing or resizing it with learned potentials", "space_group": "Fddd", "origin_choice": 2, "cell": {"a": 7.429, "b": 12.846, "c": 15.97}, "sites": [["Pu", "8a", 0.125, 0.125, 0.125], ["Ta", "8b", 0.125, 0.125, 0.625], ["Ta", "16g", 0.125, 0.125, 0.3866], ["O", "16f", 0.125, 0.3284, 0.125], ["O", "16g", 0.125, 0.125, 0.0092], ["O", "16g", 0.125, 0.125, 0.5017], ["O", "32h", 0.0721, 0.2731, 0.8788]]}}, "notes_on_the_results": {"notes": ["The lowest orders that were compared lie within 1 meV per magnetic atom of each other, so in this method the crystal would order only below about 10 K, if at all, unless other pairs of spins couple more strongly.", "Through its 8 O, Pu shares edges with 6 Ta, and corners with 2 Ta. Through its 6 O, Ta1 shares edges with 2 Pu, and corners with 6 Ta (Ta–O–Ta 143 to 180°). Through its 6 O, Ta2 shares edges with 2 Pu, and corners with 1 Pu and 5 Ta (Ta–O–Ta 143 to 180°).", "The formation energy is relative to distorted δ-Pu (not its usual form, antiferromagnetic in r²SCAN, unlike the real metal), bcc Ta and O₂ molecules.", "The relaxed crystal is itself among the listed phases, one built by analogy with a form of UTa₃O₁₀.", "The magnetic order is undecided, since the lowest states are too close to rank with confidence.", "The band gap is direct, at a point near k = (0.05, 0.41, 0.89). Both edges of the gap belong to the majority spin. The valence bands are as high at Γ, to within 0.01 eV. The conduction bands are as low at the zone-boundary point k = (0, 1, 1), to within 0.01 eV. r²SCAN puts the filled 5f levels of plutonium too high and the empty ones too low, so the real gap may be much wider than r²SCAN's, as it was by 1.5 to 2 eV in our tests of three dioxides. Here k is in the reciprocal axes of the conventional cell."]}, "run_times": {"relaxation_and_ground_state": ["The learned potential PET-OMat, first guess at the structure, which DFT may not use (28 atoms): 15 s on 4 vCPUs (Intel Xeon).", "r²SCAN single point, 6 runs (28 atoms): from 23 s (3×3×3 k-mesh, light settings) to 97 s (3×3×3 k-mesh, spin-polarised) on 4 vCPUs (Intel Xeon), summing to 7.1 min.", "r²SCAN single point, 13 runs (spin-polarised): from 28 s (56 atoms, 16 k-points, light settings) to 3.4 min (56 atoms, 60 k-points) on 16 vCPUs (Intel Xeon), summing to 18 min.", "r²SCAN relaxation (28 atoms, 3×3×3 k-mesh, spin-polarised, 7 steps): 1.9 min on 16 vCPUs (Intel Xeon).", "r²SCAN single point with band energies, 7 runs (28 atoms, spin-polarised): from 40 s (16 k-points, bands at 17 k-points) to 2.2 min (120 k-points, bands at 55 k-points) on 16 vCPUs (Intel Xeon), summing to 8.8 min.", "r²SCAN+SOC single point with band energies, 2 runs (28 atoms, 16 k-points): 4.8 min (bands at 17 k-points) and 15 min (with a search for the band edges over many further k-points) on 16 vCPUs (Intel Xeon).", "Together these used 13 vCPU-hours."]}}